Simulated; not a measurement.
{"formula": "Sn2Ta2O7", "space_group": "Fd-3m", "property": "orbital make-up of the electronic states", "method": {"name": "r²SCAN, with Löwdin's projections of the states", "program": "our DFT code", "known_error": "In our tests on 61 crystals, our DFT code and VASP agreed within 0.05 eV on a centre and 1 point on a share nine times in ten, but another choice of orbitals often changes a share by 10 to 60% of itself, and typically moves a centre by 0.1 eV, or by 0.3 for an early metal's d and 0.7 for a metal's p."}, "notes": ["Our DFT code projects the states on free atoms' orbitals, made orthogonal by Löwdin's method, and our own script averages over energy, so counts and shares are approximate.", "A shell's centre is the mean energy of the middle 80% of its filled states, over all its element's atoms, and its marks are the means around their 10% and 90% points. Its count includes its share of the bonds, so a formally empty shell has one too.", "What a shell has below the lowest energy that is counted, as in the 2s bands of N, O and F, is left out, so its count can be short.", "Energies are from the valence-band top, and states are counted down to −12 eV, or −17 for Sn 5s. A shell may have gaps between its marks, so its centre is a mean and needn't be a level. Weight in a distant band can pull a mark far out, and the centre too.", "The shares of the highest filled and the lowest empty state are means over any states that are degenerate with them. Those within 0.3 eV can differ, since a flatter band nearby can outweigh that state.", "The rest of the states lies in shells that aren't named, such as most elements' outer s, or in no orbital, as between the atoms. Most metals' empty p shells aren't projected on, so their neighbours' counts and shares take in part of that weight.", "These states are calculated without spin–orbit coupling, which would split Sn 5p and Ta 5d.", "The remaining notes are on the crystal's structure and ground state.", "The gap in r²SCAN is typically 20 to 30% too narrow, by our tests."], "values": {"filled_shells": {"Sn 5s": {"electrons_per_atom": 1.8, "centre_eV": -4.44, "lower_mark_eV": -7.8, "upper_mark_eV": -0.1}, "Sn 5p": {"electrons_per_atom": 0.9, "centre_eV": -4.71, "lower_mark_eV": -6.8, "upper_mark_eV": -2.0}, "Ta 5d": {"electrons_per_atom": 2.3, "centre_eV": -6.09, "lower_mark_eV": -7.7, "upper_mark_eV": -3.4}, "O 2p": {"electrons_per_atom": 4.9, "centre_eV": -4.66, "lower_mark_eV": -7.3, "upper_mark_eV": -2.7}}, "shares_within_0.3_eV_of_the_valence_band_top_percent": {"O 2p": 51, "Sn 5s": 38, "Ta 5d": 6, "Sn 5p": 2, "the rest": 2}, "shares_within_0.3_eV_of_the_conduction_band_bottom_percent": {"Ta 5d": 78, "O 2p": 12, "Sn 5p": 8, "the rest": 2}, "shares_of_the_highest_filled_state_percent": {"O 2p": 53, "Sn 5s": 39, "Ta 5d": 5, "Sn 5p": 1, "the rest": 2}, "shares_of_the_lowest_empty_state_percent": {"Ta 5d": 86, "O 2p": 10, "the rest": 4}}, "structure": {"origin_choice": 2, "cell": {"a": 10.629}, "sites": [["Sn", "16c", 0, 0, 0], ["Ta", "16d", 0.5, 0.5, 0.5], ["O", "8a", 0.125, 0.125, 0.125], ["O", "48f", 0.4377, 0.125, 0.125]], "relaxed_in": "r²SCAN", "starting_structure": "a calculated one from the Materials Project"}, "ground_state": {"method": "r²SCAN", "program": "our DFT code", "energy_above_hull_meV_per_atom": 137, "magnetic_order": "none"}, "run_times": {"this_property": ["Our DFT code, r²SCAN single point with density of states (22 atoms, 4×4×4 k-mesh, 9×9×9 k-mesh for the density of states): 13 s on 16 vCPUs (Intel Xeon)."]}}